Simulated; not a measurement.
{"formula": "MnAu14Sb", "space_group": "Amm2", "property": "Bader charges", "method": {"name": "r²SCAN, with Bader's analysis of the density", "program": "our DFT code", "known_error": "In our tests on over 100 crystals, our DFT code's and VASP's mean charges of an element differed by 0.01 e in the median, and by about 0.3 e at most, in perchlorates, where our DFT code's match a calculation with all the electrons."}, "notes": ["Sites are numbered by element in the order of the structure's list, and are given only where an element's atoms differ by 0.05 e or more.", "A Bader charge is not an oxidation state: in a salt it's usually smaller, and in an alloy it also counts how the atoms share the space.", "Our own script averages the atoms' charges, and gives any maximum of the density on a bond between two like atoms of a non-metal or metalloid to those atoms.", "Electrons between the atoms, as in an electride, count as an atom's unless the density has a maximum there.", "The values leave out spin–orbit coupling.", "The remaining notes are on the crystal's structure and ground state.", "r²SCAN can give a metal moments that are too large, or that the real one lacks, and can choose the wrong order."], "structure": {"cell": {"a": 9.594, "b": 5.863, "c": 10.159}, "sites": [["Mn", "2a", 0, 0, 0], ["Au", "2b", 0.5, 0, 0.1636], ["Au", "2b", 0.5, 0, 0.6658], ["Au", "4c", 0.2444, 0, 0.8339], ["Au", "4c", 0.2568, 0, 0.3301], ["Au", "4d", 0, 0.2481, 0.2511], ["Au", "4e", 0.5, 0.2477, 0.9149], ["Au", "8f", 0.25, 0.2454, 0.0816], ["Sb", "2a", 0, 0, 0.5012]], "relaxed_in": "r²SCAN", "starting_structure": "a calculated one from the Alexandria database"}, "values": {"mean_charges_e": {"Mn": 1.02, "Au": -0.11, "Sb": 0.46}, "charges_of_unlike_sites_e": {"Au1": -0.01, "Au2": -0.04, "Au3": -0.1, "Au4": -0.04, "Au5": -0.28, "Au6": -0.01, "Au7": -0.14}, "mean_basin_volumes_Å3": {"Mn": 11.6, "Au": 18.2, "Sb": 19.0}}, "ground_state": {"method": "r²SCAN", "program": "our DFT code", "energy_above_hull_meV_per_atom": 58, "magnetic_order": "antiferromagnetic"}, "run_times": {"this_property": ["Our DFT code, r²SCAN single point with Bader charges (32 atoms, 240 k-points, spin-polarised): 21 min on 16 vCPUs (Intel Xeon)."]}}